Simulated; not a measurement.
{"formula": "Y4GePTe2", "space_group": "P2/m", "property": "optical response and colour of a metal", "method": {"name": "r²SCAN+rVV10", "program": "dft", "known_error": "In our tests on 21 metals, its reflectance near 633 nm missed the measured one by 4 percentage points in the median, but by 19 to 28 in copper, TiN and AuAl₂, and in an earlier test by 38 in VN."}, "notes": ["The spectrum is that of independent particles, without local fields or spin–orbit coupling. The free electrons' damping isn't calculated, but taken as 0.1 eV. The transitions between bands are smeared by 0.1 eV, and their lifetimes, which would smooth peaks and dips, are left out.", "A reflectance is a flat surface's at normal incidence, and the colour is that of its mirror reflection in daylight. They and ε are means over polarisations. The film is free-standing and has that mean ε, and the sunlight is AM1.5G. The sphere is far smaller than the wavelength, and a value for a range is a mean over photon energy. The dip is the lowest clear local minimum from 390 to 750 nm, and its place is only rough.", "The lowest plasmon is taken as the first energy at which ε₁ rises through zero with an ε₂ under 2, or under 5 if that zero is sharp. The strongest peak of energy loss can lie far higher."], "values": {"unscreened_plasma_energy_of_free_electrons_eV": 3.41, "least_unscreened_plasma_energy_over_polarisations_eV": 2.91, "polarisation_of_plasmon_and_onset": "in the direction in which the crystal conducts best", "lowest_plasmon_eV": 0.97, "interband_onset_eV": null, "width_of_clear_window_above_plasmon_eV": 0.0, "reflectance_percent": {"450 nm": 32, "550 nm": 32, "633 nm": 35, "650 nm": 35}, "permittivity_at_633_nm": {"ε1": 7.3, "ε2": 9.2}, "dip_in_reflectance": {"wavelength_nm": 480, "reflectance_percent": 31}, "interband_ε2": {"0.5 eV": 2.2, "0.75 eV": 0.58, "1 eV": 0.84, "1.25 eV": 2.5, "1.5 eV": 6.3, "2 eV": 8.9, "3 eV": 8.5, "5 eV": 10}, "colour_CIELAB": {"L*": 64, "a*": 3, "b*": 1, "C*": 3}, "sunlight_absorbed_by_an_opaque_piece_percent": 64, "daylight_through_a_10_nm_film_percent": 45, "width_of_hyperbolic_range_eV": 0.09, "absorption_of_a_small_sphere_in_water_um2_per_um3": {"400 to 700 nm": 12, "700 to 1350 nm": 6.3}, "mean_interband_ε2_from_800_to_2500_nm": 2.1}, "structure": {"cell": {"a": 7.228, "b": 4.176, "c": 7.434, "beta": 109.02}, "sites": [["Y", "2m", 0.2621, 0, 0.785], ["Y", "2n", 0.2407, 0.5, 0.2178], ["Ge", "1a", 0, 0, 0], ["P", "1e", 0.5, 0.5, 0], ["Te", "1f", 0, 0.5, 0.5], ["Te", "1g", 0.5, 0, 0.5]], "relaxed_in": "r²SCAN+rVV10", "starting_structure": "a calculated one from the Alexandria database"}, "ground_state": {"method": "r²SCAN+rVV10", "program": "dft", "energy_above_hull_meV_per_atom": 3, "magnetic_order": "none"}, "notes_on_the_results": {"notes": ["The free electrons' plasma energy is 3.41 eV (3.7 along b, 3.6 along a and 2.9 perpendicular to the ab plane). The plasmon is given for light polarised in the direction in which the crystal conducts best. With the transitions between bands, the lowest plasmon lies at 0.97 eV, where that polarisation's ε₁ rises through zero and ε₂, with the free electrons' part, is 2.9. With such a loss a zero counts only if its width is under a fifth of its energy, and this one's width is 0.16 eV, which depends on the assumed damping.", "Up to 8 eV, the mean ε₂ of the transitions between bands has local peaks of 9.1 at 1.9 eV and 10 at 5.2 eV. For light polarised in the direction in which the crystal conducts best, the ε₂ of the transitions between bands is already over 1 at 0.3 eV, the lowest energy that is looked at, so no onset is given. But it falls under 1 higher up. Counting only energies below 5 eV, it stays there longest from 0.44 eV, and that stretch ends at 0.93 eV. It is over 1 at the plasmon, so no clear window, in which it would stay under 1, opens there.", "At 633 nm, depending on the polarisation, the reflectance runs from 34 to 36%, a contrast of 2 points.", "Between 0.5 and 5 eV, a small sphere of it in water absorbs with its most prominent peak at 0.92 eV, where its cross-section for each volume is 25 μm² per μm³ and ε is −3.7 + 2.3i for the polarisation that absorbs most. By 5 eV that cross-section has risen further, to 40. The sphere's plasmon needs ε₁ near −3.5 and a small ε₂.", "From 0.87 eV to 0.96 eV the crystal is hyperbolic: ε₁ is negative for one polarisation and positive for another, and in both larger in size than ε₂. The loss matters least at 0.90 eV, where ε is −4.6 + 2.4i along a and 2.5 + 1.4i perpendicular to the ab plane. Its lower end is set by the positive ε₁, and just beyond it ε is 1.3 + 1.6i perpendicular to the ab plane. Its upper end is set by the negative ε₁, and just beyond it ε is −1.8 + 2.0i along a."]}, "run_times": {"this_property": ["r²SCAN+rVV10 single point with independent-particle optics (8 atoms, 294 k-points, 147-point k-mesh for the optics, 128 bands, k·p interpolation between the k-points): 29 s on 16 vCPUs (AMD EPYC)."]}}